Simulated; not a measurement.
{"material": "amorphous As₄₁Ge₂₄Te₂₇Se₈", "nominal_atomic_percent": {"As": 41.0, "Ge": 24.0, "Se": 8.0, "Te": 27.0}, "how_its_cells_were_made": "A learned potential (a NEP) cooled 6 melts of about 100 atoms (starting temperature 1200 K) at 0.7 K/ps, under 0.3 GPa, and another, PET-MAD, annealed them. VASP, in r²SCAN+rVV10 without spin, then relaxed each glass's atoms and volume at 0 K. The melts were cooled under a load, which was chosen to bring six trial glasses near their measured densities. So fast a quench leaves more disorder than a real glass has, and the composition may really crystallise or unmix.", "cell": "Number 6 of 6. One cell's values scatter about the glass's.", "atoms_in_the_cell": {"As": 42, "Ge": 25, "Se": 8, "Te": 28}, "structure": {"method": "A learned potential's quench, last relaxed in r²SCAN+rVV10 by our DFT code.", "cubic_cell_side_angstrom": 14.567, "positions_angstrom": {"As": [[5.61, 0.71, 14.19], [5.8, 6.77, 3.96], [8.47, 5.28, 5.05], [13.68, 13.35, 0.19], [1.27, 6.11, 9.19], [6.38, 9.16, 1.94], [7.73, 9.34, 5.82], [3.49, 2.76, 8.11], [14.22, 6.21, 12.1], [1.26, 2.14, 4.72], [1.11, 1.93, 10.64], [9.29, 5.34, 7.39], [6.78, 1.58, 3.75], [2.47, 7.3, 7.39], [2.63, 0.64, 9.09], [13.16, 9.43, 9.82], [13.45, 7.46, 1.49], [7.58, 12.08, 14.34], [14.56, 3.85, 1.47], [2.45, 0.75, 1.46], [12.43, 9.73, 1.76], [8.27, 12.94, 5.82], [9.59, 13.47, 14.2], [3.54, 7.42, 12.19], [14.0, 0.31, 11.38], [0.26, 14.35, 2.2], [6.0, 13.38, 1.17], [4.01, 4.41, 2.51], [0.79, 0.39, 7.47], [5.33, 10.45, 3.79], [6.13, 5.13, 5.81], [3.38, 6.31, 4.02], [0.85, 9.9, 10.57], [5.4, 8.65, 5.5], [0.64, 3.45, 13.68], [7.74, 1.95, 0.05], [2.16, 1.5, 13.74], [8.83, 0.78, 12.73], [6.78, 11.33, 6.94], [9.49, 7.51, 2.59], [6.64, 14.32, 12.13], [10.77, 0.79, 7.97]], "Ge": [[3.51, 2.09, 5.74], [2.97, 9.94, 3.38], [4.04, 12.03, 0.34], [6.94, 0.45, 5.95], [9.4, 11.12, 3.97], [1.13, 8.18, 12.28], [1.55, 10.32, 5.46], [10.16, 9.22, 0.87], [1.44, 4.09, 7.86], [7.6, 10.7, 9.28], [13.61, 10.79, 14.38], [2.02, 2.92, 2.51], [12.59, 6.85, 13.82], [5.2, 3.32, 4.41], [0.85, 14.09, 13.23], [8.35, 10.71, 1.66], [6.93, 3.97, 13.37], [12.87, 12.87, 6.51], [4.52, 6.17, 14.53], [4.55, 8.81, 10.32], [9.67, 13.17, 7.82], [10.75, 8.41, 13.18], [8.17, 7.64, 7.66], [11.47, 6.19, 2.21], [2.57, 9.19, 8.92]], "Se": [[2.53, 7.83, 2.32], [14.2, 13.16, 8.49], [2.27, 11.76, 1.99], [11.97, 0.44, 5.85], [11.21, 11.38, 7.28], [1.1, 9.46, 14.27], [8.75, 12.75, 9.94], [4.55, 3.95, 13.41]], "Te": [[9.85, 8.74, 9.36], [0.27, 8.19, 6.25], [5.84, 1.73, 10.6], [14.17, 11.81, 4.53], [12.02, 10.55, 12.11], [0.76, 4.6, 5.44], [5.0, 9.68, 14.36], [11.13, 4.77, 14.55], [4.39, 14.23, 6.07], [12.46, 6.95, 10.17], [10.88, 8.82, 4.4], [2.94, 12.6, 12.54], [3.21, 5.24, 10.76], [8.63, 7.69, 11.76], [9.67, 0.14, 1.95], [11.33, 12.66, 2.83], [5.47, 11.15, 10.87], [8.51, 1.99, 7.61], [14.03, 2.52, 8.64], [13.1, 1.78, 2.02], [12.98, 2.36, 12.68], [6.03, 6.98, 9.09], [3.01, 11.24, 7.42], [11.9, 4.5, 4.19], [11.79, 5.76, 6.69], [9.0, 2.96, 3.87], [7.71, 3.73, 10.88], [7.27, 6.34, 14.45]]}}, "density": {"method": "The volume that VASP's r²SCAN+rVV10 gave after the learned potential's quench.", "known_error": "It was about 4% under the measured density in 32 chalcogenide glasses and films.", "g_per_cm3": 4.92}, "thermal_conductivity": {"method": "Calculated by the harmonic theory of Allen and Feldman, in r²SCAN+rVV10 without spin, by our plane-wave PAW DFT code. That relaxed the cell's atoms again at its volume, to 0.003 eV/Å, and found its force constants by perturbation theory, at 300 eV and Γ. They were interpolated to 4×4×4 wavevectors. The long-ranged forces of the Born charges are left out in this cell, where the filled and empty levels at that k-point, which may be a defect's, lie within 0.5 eV, and the levels there are smeared by 0.05 eV. A mode's diffusivity sums its couplings to the others by the heat flux, and we gave that sum's delta function a Gaussian's standard deviation of 0.39 meV, which is four spacings of the lower half of the modes. The modes have Bose–Einstein statistics, and the structure is frozen at every temperature. Anharmonicity, the long free paths of sound waves, any electrons' heat and a film's interfaces are left out.", "known_error": "It usually reads low, and it failed its check on changes. For about 35 chalcogenide glasses and films at room temperature, it gave a median of about 0.75 of the measured value, and 0.6 to 1.15 for eight in ten. Most bulk selenides read about 0.7, as did Ge₂Sb₂Te₅, the best-measured film, while one laboratory's films and two Te-rich glasses mostly read high. It followed the changes among bulk Ge–Ga–Se glasses, but among like tellurides it did worse than assuming none. Other temperatures are unchecked, and many such glasses soften or crystallise below 600 K.", "at_300_k_w_per_m_k": 0.14, "along_x_y_and_z_at_300_k_w_per_m_k": [0.144, 0.138, 0.139], "by_temperature_w_per_m_k": {"100 K": 0.128, "150 K": 0.135, "200 K": 0.138, "250 K": 0.139, "300 K": 0.14, "400 K": 0.141, "500 K": 0.142, "600 K": 0.142}}, "run_times": ["r²SCAN+rVV10 relaxation, perturbation theory and Allen–Feldman sums in our DFT code (103 atoms): 1,025 s on 16 vCPUs (AMD EPYC)."]}